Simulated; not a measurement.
{"formula": "Co7NiSi16", "space_group": "Fm-3m", "property": "dilute substitutional solute", "of": {"solute": "In"}, "method": {"name": "r²SCAN supercell, relaxed in a fixed cell and corrected for its strain", "program": "dft", "known_error": "In pure non-magnetic metals, plain r²SCAN missed 22 measured heats of solution by 0.13 eV on average and up to 0.5, 32 changes of volume by 0.6 Å³ and up to 3.8, with transition metals' the worst, and 18 bindings with a vacancy by 0.07 eV and up to 0.2, and all three heats at saturation were 0.3 to 0.7 eV too high; no compound was checked."}, "notes": ["One atom of In took the place of one of Si or Ni or Co in a supercell of 96 atoms that repeats every 10.6 Å, and the atoms were relaxed in the fixed cell. Each of five unlike sites was calculated.", "No site between the atoms was calculated. Each relaxation kept its starting symmetry, so a lower form with less would have been missed. Zero-point motion and the entropy of vibrations are left out.", "An element's sites are numbered in the order in which the structure lists them."], "structure": {"cell": {"a": 10.639}, "sites": [["Co", "4a", 0, 0, 0], ["Co", "24d", 0, 0.25, 0.25], ["Ni", "4b", 0.5, 0.5, 0.5], ["Si", "32f", 0.1248, 0.1248, 0.1248], ["Si", "32f", 0.3737, 0.3737, 0.3737]], "relaxed_in": "r²SCAN", "starting_structure": "an ordered model of a disordered alloy, made by putting other elements into a structure from the Materials Project or the Crystallography Open Database and relaxing it with the learned potential PET-OMat"}, "values": {"replaces": "Si", "site": ["Si", "32f", 0.3737, 0.3737, 0.3737], "heat_of_solution_from_its_element_eV": 1.72, "chemical_potential_of_the_replaced_atom_for_that_heat_from_its_element_eV": -0.25, "heat_of_solution_at_saturation_eV": 1.72, "change_of_volume_Å3_per_solute_atom": 10.6}, "ground_state": {"method": "r²SCAN", "program": "dft", "energy_above_hull_meV_per_atom": 0, "magnetic_order": "none"}, "notes_on_the_results": {"notes": ["Its heat of solution on Si2 is 1.72 eV, counted from tetragonal In (space group I4/mmm). That is for the growth of the host that favours the solute most, with a chemical potential, counted from the element at 0 K, of −0.25 eV for Si, in equilibrium with solid Co₃NiSi₈ from our own calculations and solid CoSi from the Materials Project. It would be 1.88 eV on Si1, 2.79 eV on Ni, 3.01 eV on Co1 and 3.02 eV on Co2, in the growth that favours each. So those differences aren't site preferences. In a growth in which the host is poorest in Si, the In prefers the site of Si2 to that of Ni by 1.62 eV. In a growth in which the host is poorest in Ni, the In prefers the site of Si2 to that of Ni by 0.81 eV. In a growth in which the host is poorest in Co, the In prefers the site of Si2 to that of Ni by 0.86 eV. None of the compounds of In that were calculated would form first in that growth, so the heat at saturation is the same. The higher that is, the less dissolves.", "Relaxing moves the nearest atoms: 3 Co by 0.15 Å outwards on average; 1 Ni by 0.16 Å outwards; 6 Si by 0.06 Å outwards on average. By the cell's stress and the host's bulk modulus, each atom of In would swell the crystal by 10.6 Å³, or 84% of a mean atom's volume. For the fixed cell's strain, 0.04 eV has been taken off its energy there. For so large a misfit, larger cells changed the heats by up to 0.2 eV in our tests. No moment was put on the solute."]}, "run_times": {"this_property": ["Choice of a supercell: 3 s on 16 vCPUs (Intel Xeon).", "r²SCAN single point, 13 runs: from 8 s (24 atoms, 8×8×8 k-mesh) to 2.9 min (96 atoms, 128 k-points) on 16 vCPUs (AMD EPYC), summing to 16 min.", "r²SCAN relaxation in a fixed cell, 10 runs (96 atoms, 3×3×3 k-mesh): from 31 s (4 steps) to 84 s (5 steps) on 16 vCPUs (AMD EPYC), summing to 8.8 min.", "Together these used 6.7 vCPU-hours.", "Its runs, timed or not, include those on the perfect crystal, but not any shared ones behind its elements' energies and its competing phases."]}}